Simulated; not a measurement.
{"formula": "Mn3Sn2Se2", "space_group": "R-3m", "property": "a calculation that gave no result", "of": {"calculation": "magnetocrystalline anisotropy", "settings": {"functional": "r2SCAN", "self-consistent": false}}, "method": {"name": "magnetocrystalline anisotropy, for the crystal as relaxed in r²SCAN", "program": "dft"}, "notes": ["The remaining notes are on the crystal's structure and ground state.", "r²SCAN can give a metal moments that are too large, or that the real one lacks, and can choose the wrong order.", "r²SCAN's large moments on Mn made several metals' volumes over 5% too large in our tests."], "caution": "The crystal's structure or ground state is in some doubt; see the notes after the results.", "structure": {"cell": {"a": 5.943, "c": 14.131}, "sites": [["Mn", "9d", 0.5, 0, 0.5], ["Sn", "3a", 0, 0, 0], ["Sn", "3b", 0, 0, 0.5], ["Se", "6c", 0, 0, 0.2886]], "relaxed_in": "r²SCAN", "starting_structure": "a calculated one from the Open Quantum Materials Database"}, "ground_state": {"method": "r²SCAN", "program": "dft", "energy_above_hull_meV_per_atom": 238, "magnetic_order": "ferrimagnetic"}, "notes_on_the_results": {"notes": ["The anisotropy is not settled, since the spins' response to spin–orbit coupling comes out unstable. An unstable response may be the method's fault, or the calculated collinear order may be no minimum.", "The remaining notes are on the crystal's structure and ground state.", "In its magnetic order, a distortion strains the crystal by up to 0.8%, which is averaged out in the structure that is given."]}, "run_times": {"this_calculation": ["r²SCAN single point with force-theorem magnetic anisotropy, stopped by an error, 3 runs (7 atoms, 294 k-points, spin-polarised): 54 to 63 s each on 16 vCPUs, summing to 3.0 min."]}}